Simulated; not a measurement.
{"formula": "Ta2AlB", "space_group": "P6_3/mmc", "property": "electric field gradients and quadrupole couplings", "method": {"name": "r²SCAN", "program": "dft", "known_error": "In our tests on 74 crystals, 83 quadrupole couplings of various elements lay typically 10% from the measured ones, and within 25% four times in five, though small ones can be far off."}, "notes": ["The gradients are for atoms at rest. Vzz is the tensor's principal value of largest size. A coupling is the size of eQVzz/h, for the isotope's tabulated quadrupole moment Q (Stone, IAEA, INDC(NDS)-0833, 2021).", "Spin–orbit coupling is left out, which can move the gradients at and beside Ta. In our tests it moved some heavy elements' by next to nothing, and Bi's in Bi₂Se₃ by over half."], "caution": "Some of these results are doubtful; see the notes after them.", "structure": {"cell": {"a": 3.161, "c": 13.885}, "sites": [["Ta", "4f", "1/3", "2/3", 0.591], ["Al", "2c", "1/3", "2/3", 0.25], ["B", "2a", 0, 0, 0]], "relaxed_in": "r²SCAN", "starting_structure": "a calculated one from the Open Quantum Materials Database"}, "values": {"sites": {"Ta": {"Vzz_1e21_V_per_m2": 13.2, "asymmetry": 0.0, "isotope": "181Ta", "quadrupole_coupling_size_MHz": 1015, "highest_NQR_line_MHz": 218}, "Al": {"Vzz_1e21_V_per_m2": -4.17, "asymmetry": 0.0, "Vzz_axis": "along c", "isotope": "27Al", "quadrupole_coupling_size_MHz": 14.8, "highest_NQR_line_MHz": 4.44}, "B": {"Vzz_1e21_V_per_m2": 0.12, "asymmetry": 0.0, "isotope": "11B", "quadrupole_coupling_size_MHz": 0.115, "highest_NQR_line_MHz": 0.057}}}, "ground_state": {"method": "r²SCAN", "program": "dft", "energy_above_hull_meV_per_atom": 90, "magnetic_order": "none"}, "notes_on_the_results": {"notes": ["By Löwdin's projections, Al's p orbital along the axis of Vzz holds 0.96 electrons, and the two across it 0.68 each on average. These counts move charge from anions to cations, so they compare only between sites with like neighbours, and to about 0.03 electron. In our tests such counts followed large changes of a gradient, but not always those of about 10%.", "At Ta and B, a coarser mesh of k-points may change the gradient by up to a quarter, or by 0.04 × 10²¹ V/m² where it is small."]}, "run_times": {"this_property": ["r²SCAN single point with electric field gradients (8 atoms, 4,056 k-points): 6 s on 16 vCPUs (AMD EPYC).", "r²SCAN single point with electric field gradients (8 atoms, 2,000 k-points): 15 s on 4 vCPUs (AMD EPYC).", "r²SCAN single point (8 atoms, 1,024 k-points): 15 s on 4 vCPUs (AMD EPYC).", "Together these used 3.6 vCPU-minutes."]}}